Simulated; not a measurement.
{"formula": "C22H20N2O3", "space_group": "P1", "property": "Bader charges", "method": {"name": "r²SCAN+rVV10, with Bader's analysis of the density", "program": "our DFT code", "known_error": "In our tests on over 100 crystals, our DFT code's and VASP's mean charges of an element differed by 0.01 e in the median, and by about 0.3 e at most, in perchlorates, where our DFT code's match a calculation with all the electrons."}, "notes": ["Sites are numbered by element in the order of the structure's list, and are given only where an element's atoms differ by 0.05 e or more.", "A Bader charge is not an oxidation state: in a salt it's usually smaller, and in an alloy it also counts how the atoms share the space.", "Our own script averages the atoms' charges, and gives any maximum of the density on a bond between two like atoms of a non-metal or metalloid to those atoms.", "The remaining notes are on the crystal's structure and ground state.", "In a crystal of molecules, the gap in r²SCAN+rVV10 was typically 35 to 45% narrower than by G₀W₀ in our tests."], "structure": {"cell": {"a": 7.235, "b": 7.918, "c": 8.866, "alpha": 65.4, "beta": 71.75, "gamma": 81.04}, "sites": [["C", "1a", 0, 0, 0], ["C", "1a", 0.0124, 0.6313, 0.6363], ["C", "1a", 0.0943, 0.1549, 0.3803], ["C", "1a", 0.1451, 0.4855, 0.2303], ["C", "1a", 0.1785, 0.1107, 0.8876], ["C", "1a", 0.2091, 0.3079, 0.3196], ["C", "1a", 0.2414, 0.2355, 0.9335], ["C", "1a", 0.2836, 0.0886, 0.7353], ["C", "1a", 0.4069, 0.3376, 0.8281], ["C", "1a", 0.4513, 0.1877, 0.6324], ["C", "1a", 0.513, 0.3135, 0.6774], ["C", "1a", 0.6426, 0.7407, 0.7868], ["C", "1a", 0.6641, 0.9335, 0.0141], ["C", "1a", 0.6814, 0.7246, 0.6296], ["C", "1a", 0.7384, 0.7336, 0.0371], ["C", "1a", 0.7892, 0.7077, 0.8681], ["C", "1a", 0.827, 0.0705, 0.9237], ["C", "1a", 0.848, 0.3597, 0.2559], ["C", "1a", 0.8672, 0.6709, 0.5533], ["C", "1a", 0.9138, 0.183, 0.3479], ["C", "1a", 0.9625, 0.5135, 0.1981], ["C", "1a", 0.9742, 0.6511, 0.7922], ["H", "1a", 0.0894, 0.6223, 0.8541], ["H", "1a", 0.1566, 0.5862, 0.5793], ["H", "1a", 0.146, 0.0158, 0.4475], ["H", "1a", 0.1609, 0.2526, 0.0519], ["H", "1a", 0.2339, 0.6038, 0.1865], ["H", "1a", 0.2357, -0.0088, 0.6993], ["H", "1a", 0.351, 0.289, 0.3416], ["H", "1a", 0.4544, 0.4342, 0.8654], ["H", "1a", 0.5351, 0.1645, 0.5176], ["H", "1a", 0.4963, 0.7795, 0.8466], ["H", "1a", 0.5513, 0.9746, 0.9465], ["H", "1a", 0.5662, 0.7527, 0.5673], ["H", "1a", 0.6444, 0.39, 0.5965], ["H", "1a", 0.6195, 0.6431, 0.1307], ["H", "1a", 0.7091, 0.3753, 0.2287], ["H", "1a", 0.7752, 0.2062, 0.9268], ["H", "1a", 0.824, 0.0652, 0.3914], ["H", "1a", 0.8747, 0.0877, 0.7882], ["H", "1a", 0.898, 0.6588, 0.4304], ["H", "1a", 0.9623, -0.0018, 0.1302], ["O", "1a", 0.0529, 0.8139, 0.0087], ["O", "1a", 0.4302, 0.8136, 0.2832], ["O", "1a", 0.5892, 0.0484, 0.2354], ["N", "1a", 0.5531, 0.9316, 0.1931], ["N", "1a", 0.8935, 0.6953, 0.1202]], "relaxed_in": "r²SCAN+rVV10", "starting_structure": "a measured one from the Crystallography Open Database"}, "values": {"mean_charges_e": {"C": 0.03, "H": 0.06, "O": -0.57, "N": -0.12}, "charges_of_unlike_sites_e": {"C1": 0.48, "C2": -0.03, "C3": -0.04, "C4": -0.03, "C5": -0.03, "C6": -0.03, "C7": -0.05, "C8": -0.05, "C9": -0.05, "C10": -0.04, "C11": -0.05, "C12": -0.06, "C13": 0.21, "C14": -0.04, "C15": 0.38, "C16": -0.05, "C17": 0.01, "C18": -0.04, "C19": -0.05, "C20": -0.05, "C21": 0.35, "C22": -0.03, "H1": 0.07, "H2": 0.07, "H3": 0.06, "H4": 0.08, "H5": 0.08, "H6": 0.06, "H7": 0.05, "H8": 0.05, "H9": 0.05, "H10": 0.05, "H11": 0.1, "H12": 0.06, "H13": 0.06, "H14": 0.08, "H15": 0.04, "H16": 0.06, "H17": 0.06, "H18": 0.05, "H19": 0.06, "H20": 0.05, "O1": -0.74, "O2": -0.49, "O3": -0.49, "N1": 0.47, "N2": -0.7}, "mean_basin_volumes_Å3": {"C": 10.5, "H": 6.6, "O": 15.7, "N": 8.5}}, "ground_state": {"method": "r²SCAN+rVV10", "program": "our DFT code", "energy_above_hull_meV_per_atom": 289, "magnetic_order": "none"}, "notes_on_the_results": {"notes": ["The basins leave out 3% of the cell, where the density is under 0.001 electrons per bohr³."]}, "run_times": {"this_property": ["Our DFT code, r²SCAN+rVV10 single point with Bader charges (47 atoms, 100 k-points): 30 s on 16 vCPUs (AMD EPYC)."]}}